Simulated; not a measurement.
{"formula": "Na3CeI6", "space_group": "C2", "property": "magnetic ordering temperature, exchange couplings and magnons", "method": {"name": "r²SCAN+U (U = 1 eV on Ce) fit to collinear orders' energies, with a classical Monte Carlo", "program": "The DFT code and UppASD 6.0.2", "known_error": "Our tests had too few crystals with such spins to give its error."}, "notes": ["These values belong to the calculated collinear order, which may well not be the real one, and another order would have others.", "The couplings are from the energies of collinear orders, with the relaxed crystal held. 14 runs were made, in cells of up to 40 atoms. The k-meshes have 9 to 18 points.", "The remaining notes are on the crystal's structure and ground state.", "In our tests on UO₂, CeO₂ and CeF₃, the gap in r²SCAN+U was about 1 to 3 eV too narrow (against the measured gaps in Chen and Kaltsoyannis, J. Phys. Chem. C 126, 11426, 2022; Lukens et al., Chemical Science, 2023; and Itoh et al., Journal of Luminescence, 2009).", "r²SCAN+U can choose the wrong magnetic order, or give one to a crystal that really has none."], "caution": "Some of these results are doubtful; see the notes after them.", "structure": {"cell": {"a": 7.965, "b": 13.713, "c": 7.917, "beta": 109.85}, "sites": [["Na", "2a", 0, 0, 0], ["Na", "2a", 0, 0.3342, 0], ["Na", "2b", 0, 0.8351, 0.5], ["Ce", "2a", 0, 0.6652, 0], ["I", "4c", 0.2402, 0.8294, 0.2463], ["I", "4c", 0.2445, 0.6695, 0.7585], ["I", "4c", 0.2474, 0.5017, 0.2415]], "relaxed_in": "r²SCAN+U (U = 1 eV on Ce)", "starting_structure": "a guess, made by putting other elements into another crystal's structure, and relaxing or resizing it with learned potentials"}, "values": {"curie_temperature_K": null}, "ground_state": {"method": "r²SCAN+U", "program": "dft", "energy_above_hull_meV_per_atom": 5, "magnetic_order": "ferromagnetic", "kind_of_order_is_decided_in_this_method": false}, "notes_on_the_results": {"notes": ["The fit is too poor for any of the figures below to be given as a value. Such a misfit comes from couplings of more than two spins, from orbitals that are filled differently in different orders, or from longer couplings than could be fitted.", "They are fitted to E = −Σ J e·e over pairs of unit vectors, so a positive J favours parallel spins. There are 4 couplings, out to 9.1 Å, which take in those of longer bonds. Of the couplings, 3 are too small to tell from none, and taken as none. The fit misses the energies by 0.00 meV per spin, where those energies span 0.02 meV per spin. The spins are Ce 1.0 μB, by the orders' net moments. Spin–orbit coupling is left out, and the functional describes the f moments of Ce badly, so what follows may be far from the truth.", "No coupling reaches 0.01 meV, so its spins are as good as free, and there are no values.", "The remaining notes are on the crystal's structure and ground state.", "The magnetic order is undecided, since the lowest states are too close to rank with confidence. The spins lie 7.9 Å or more apart and hardly couple, so they would be paramagnetic at all but the lowest temperatures."]}, "run_times": {"this_property": ["r²SCAN+U single point, 6 runs (20 atoms, 12 k-points, spin-polarised): 2.6 to 4.8 min each on 4 vCPUs (Intel Xeon), summing to 22 min.", "r²SCAN+U single point, 8 runs (spin-polarised): from 22 s (20 atoms, 12 k-points) to 3.9 min (40 atoms, 9 k-points) on 16 vCPUs, summing to 12 min.", "Together these used 4.8 vCPU-hours."]}}